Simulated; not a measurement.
{"formula": "Al2O3", "space_group": "R-3c", "property": "point defect", "of": {"defect": "As on Al's site"}, "method": {"name": "HSE06 supercell at one k-point, with the atoms relaxed from where r²SCAN left them after a search in PBEsol, and corrected for its size, with r²SCAN's changes of energy in a larger supercell of 190 atoms", "program": "VASP 6.6.1, with our DFT code for the band gap and the permittivities, and pydefect 0.10.1 for the correction", "known_error": "This sort of defect wasn't checked systematically, but donors' levels deeper than 0.1 eV were 0.3 eV from measured ones on average, and anion vacancies' 0.5 eV; those tests had no larger supercell and no relaxation in the hybrid. This method failed a later check on impurities of many sorts, though it would have passed without the cases in Ge. It missed 11 of 52 measured levels, and we allowed at most a fifth. With each missed one put at a band edge, it was off by 17% of the gap on average, and a guess of mid-gap by 24%. That leaves out 54 more, which it hadn't settled or hadn't been run for. Of the 33 in hosts other than Ge it missed 2, and was off by 9%, against that guess's 24%."}, "notes": ["Charges from +2 to −4 were calculated, in a supercell of 80 atoms whose images lie 9.5 Å apart. There, at one mean-value k-point, away from Γ, VASP relaxed 33 defect structures with PBEsol, and then, with r²SCAN, the best at each charge that the defect held. A relaxation stops, often at its first step in the second functional, once it is predicted to gain under 4 meV more in the first or 8 meV in the second, and that gain is counted. One that runs out of steps may have up to 50 meV left. The size correction (after Kumagai and Oba) uses a static permittivity of 9.3 to 11.3 by axis.", "Only the nearest neighbours are listed, so longer bonds may be left out.", "The remaining notes are on the crystal's structure and ground state.", "The gap in r²SCAN is typically 20 to 30% too narrow, by our tests."], "caution": "Some of these results are doubtful; see the notes after them.", "values": {"host_band_gap_eV": 8.09, "stable_charges": [2, 0, -1, -2, -4], "transition_levels": [{"charges": "+2/0", "above_valence_band_eV": 3.67, "below_conduction_band_eV": 4.42}, {"charges": "0/-1", "above_valence_band_eV": 6.08, "below_conduction_band_eV": 2.01}, {"charges": "-1/-2", "above_valence_band_eV": 6.47, "below_conduction_band_eV": 1.62}, {"charges": "-2/-4", "above_valence_band_eV": 7.57, "below_conduction_band_eV": 0.53}]}, "structure": {"cell": {"a": 4.759, "c": 12.995}, "sites": [["Al", "12c", 0, 0, 0.1481], ["O", "18e", 0.3064, 0, 0.25]], "relaxed_in": "r²SCAN", "starting_structure": "a measured one from the Crystallography Open Database"}, "ground_state": {"method": "r²SCAN", "program": "our DFT code", "energy_above_hull_meV_per_atom": 0, "magnetic_order": "none"}, "notes_on_the_results": {"notes": ["VASP then relaxed the perfect cell and seven of the defect's structures in HSE06, on the same lattice. The perfect cell's atoms hardly moved. The valence-band top is the perfect cell's highest level, moved by r²SCAN's step from its k-point to the true top, and the gap of 8.1 eV is HSE06's by our DFT code.", "With r²SCAN, VASP also relaxed the states that are stable or nearly so in a larger supercell, of 190 atoms whose images lie 12.7 Å apart, and corrected them likewise. That changed their energies by −0.01 eV at +2, −0.02 eV at +1, −0.05 eV at 0, −0.11 eV at −1, −0.20 eV at −2, −0.38 eV at −3 and −0.64 eV at −4. HSE06 wasn't run in that cell, and its energies at those charges are given the same changes. A still larger cell might move a level by up to as much again, either way.", "As the Fermi level rises through the gap, the defect's charge goes from +2 to 0, then −1, then −2, then −4. (+2/0) lies 3.67 eV above the valence-band top and 4.42 eV below the conduction-band bottom. It takes more than one electron at once (negative U), and there the charge +1 lies 0.23 eV higher. (0/−1) lies 6.08 eV above the valence-band top and 2.01 eV below the conduction-band bottom. (−1/−2) lies 6.47 eV above the valence-band top and 1.62 eV below the conduction-band bottom. (−2/−4) lies 7.57 eV above the valence-band top and 0.53 eV below the conduction-band bottom. It takes more than one electron at once (negative U), and there the charge −3 lies 0.21 eV higher.", "Counting from the valence-band top, the study from r²SCAN's energies, in the same gap, has (+2/0) at 3.67 eV; (0/−1) at 6.17 eV; (−1/−2) at 6.64 eV; (−2/−4) at 7.75 eV.", "At a charge of +2, it has 6 O at 1.80 to 1.88 Å, where Al had 6 O at 1.86 to 1.97 Å. At a charge of 0, it has 6 O at 2.01 to 2.13 Å, where Al had 6 O at 1.86 to 1.97 Å. At a charge of −1, with one unpaired electron and 70% of the atoms' spin on one As, it has 3 O at 1.96 Å, where Al had 6 O at 1.86 to 1.97 Å (of which 3 O are now 2.57 Å away), and lies 0.6 Å off the site. At a charge of −2, it has 3 O at 1.99 Å, where Al had 6 O at 1.86 to 1.97 Å (of which 3 O are now 2.79 Å away), and lies 0.8 Å off the site. At a charge of −4, it has 2 O at 1.95 to 2.02 Å and 1 Al at 2.34 Å, where Al had 6 O at 1.86 to 1.97 Å (of which 4 O are now 2.51 to 2.96 Å away), and lies 1.0 Å off the site.", "The defect's own relaxation in HSE06 gained 0.01 eV at +2, 0.01 eV at +1, 0.01 eV at 0, 0.00 eV at −1, 0.01 eV at −2, 0.01 eV at −3 and 0.03 eV at −4.", "The following capture's numbers are only for information, and aren't settled, since one of its two states isn't counted as stable. At a charge of +2 the defect can capture an electron from the conduction-band bottom, which frees 4.19 eV. The atoms then move, by 1.6 amu^½ Å in mass-weighted distance, and give 2.07 eV to phonons, so the emission peaks at 2.12 eV. Of that relaxation, 0.49 eV is the correction for the cell's size, mostly for the ions' polarisation beyond it. The motion and its forces are only those within the cell. By the forces that set off that motion, the phonons' mean energy is 93 meV, and so the Huang–Rhys factor is 22. That makes the band 1.03 eV wide at half its height in the cold, and 1.06 eV at 300 K. The two states' parabolas cross 0.54 eV up, which is the classical barrier to capture without light. Any error in HSE06's gap passes into these energies. This capture is at the level (+2/+1), 3.90 eV above the valence-band top and 4.19 eV below the conduction-band bottom. That isn't among the levels above, since the state at a charge of +1 misses being stable by 0.23 eV where it comes nearest. In that state, with one unpaired electron and 70% of the atoms' spin on one As and three O, it has 6 O at 1.92 to 2.01 Å, where Al had 6 O at 1.86 to 1.97 Å.", "HSE06 often makes so wide a gap too narrow, by a few tenths of an eV or, in the widest, by over 2 eV, so levels may lie further from one edge or both than is given, and one just inside the true gap may be missed.", "The functionals r²SCAN and HSE06 agree that this defect can turn positive (a donor level) or negative (an acceptor level), and that it is stable at a charge of +2, 0, −1, −2 and −4. A level counts here however deep it is, and needn't dope the crystal. Of the levels that can be compared, (−1/−2) differs most: r²SCAN and HSE06 put it 82% and 80% of the way up their gaps, and differ by 2% of the gap. These results aren't independent: the hybrid starts from r²SCAN's structures and spins and tries no other charge, and r²SCAN takes HSE06's band edges. The defect wasn't calculated in DD-RSH-CAM.", "Across a series of dopants on Al's site in this crystal, r²SCAN, HSE06 and DD-RSH-CAM agree on the trend of the levels that all three give as values. Among 5 dopants, 13 pairs of those levels have the same charges and lie at least 5% of the gap apart in some functional, and all three put 13 of these pairs in the same order. That leaves out any level that one of them doesn't settle, on which they may agree less. On whether a dopant can turn positive, negative, both or neither anywhere in the gap, they agree for 6 of the 6 whose stable charges all three give."]}, "run_times": {"this_property": ["Our DFT code, r²SCAN single point (10 atoms, 100 k-points): 6 s on 4 vCPUs (Intel Xeon).", "Our DFT code, HSE06 single point with band energies (10 atoms, 4×4×4 k-mesh, bands at 1 k-point): 9 s on 16 vCPUs (AMD EPYC).", "Our DFT code, r²SCAN single point with band energies (10 atoms, 6×6×6 k-mesh, bands at 4 k-points): 5 s on 4 vCPUs (Intel Xeon).", "Our DFT code, r²SCAN DFPT Γ-point phonons, permittivity and Born charges with their ground state (10 atoms, 100 k-points, further k-points of its own for the field's response): 9 s on 16 vCPUs (AMD EPYC).", "pydefect, finite-size charge corrections, 46 runs: 2 to 4 s each on 4 vCPUs (AMD EPYC), summing to 2.2 min.", "Its runs, timed or not, include those on the perfect crystal, and the semilocal search for the defect's structures."]}}